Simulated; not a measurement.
{"formula": "Gd6WO12", "space_group": "R-3", "property": "refractive index and optical absorption", "method": {"name": "r²SCAN by independent particles, moved to HSE06's gap, without excitons, local fields, phonons or spin–orbit coupling", "program": "dft", "known_error": "We have no test on magnets, and in our tests on 54 other crystals with direct gaps over 1.2 eV, it missed the refractive index measured below the gap by 3% on average."}, "notes": ["In a magnet one shift for all transitions is crude, and those within an ion's own shell, which colour many such crystals, are missing. If p, d or f levels of W form a band edge, spin–orbit coupling mixes them, which can brighten a weak or forbidden transition, though not one that parity forbids. r²SCAN misplaces the f levels of Gd, so the transitions from or to them are unreliable.", "Spin–orbit coupling, which is left out, narrows the band gap by an estimated 0.12 eV, and may move the onsets by as much.", "The onsets share the error of HSE06's gap. In our tests on 35 oxides of early transition metals to which it gave over 4 eV, HSE06's gap was always wider than the measured one, mostly an edge of absorption, by 1.0 eV on average.", "Coordinates of k are in the reciprocal axes of the conventional cell.", "The remaining notes are on the crystal's structure and ground state.", "In a wide-gap oxide of Ti, V, Nb, Ta, Mo or W, the gap in r²SCAN is typically 0 to 15% below the measured edge of absorption, by our tests.", "With spin–orbit coupling a gap in r²SCAN is usually too narrow, so it needn't be nearer the real one than the gap without.", "r²SCAN can choose the wrong magnetic order, or give one to a crystal that really has none."], "structure": {"cell": {"a": 9.896, "c": 9.472}, "sites": [["Gd", "18f", 0.0441, 0.2558, 0.6448], ["W", "3a", 0, 0, 0], ["O", "18f", 0.034, 0.2242, 0.4013], ["O", "18f", 0.0386, 0.1808, 0.8893]], "relaxed_in": "r²SCAN", "starting_structure": "a calculated one from the Materials Project"}, "values": {"refractive_index_at_long_wavelengths": 2.07, "electronic_permittivity": 4.28, "refractive_index_at_589_nm": 2.12, "refractive_index_at_589_nm_by_polarisation": {"across c": 2.13, "along c": 2.09}, "birefringence_at_long_wavelengths": 0.039, "birefringence_at_589_nm": 0.041, "abbe_number": 31, "onset_of_direct_absorption_at_1_per_μm_eV": 4.47, "onset_above_band_gap_eV": 0.07, "onset_of_direct_absorption_at_10_per_μm_eV": 5.03, "direct_absorption_at_589_nm_per_μm": 0, "efficiency_of_an_ideal_solar_cell_0.5_μm_thick_by_direct_absorption_percent": 0.0}, "ground_state": {"method": "r²SCAN", "program": "dft", "energy_above_hull_meV_per_atom": 0, "magnetic_order": "antiferromagnetic"}, "notes_on_the_results": {"notes": ["Every transition is moved up by 1.15 eV, which makes the least direct gap 4.45 eV, as in HSE06. The band gap in HSE06 is 4.39 eV, and without phonons nothing is absorbed between the two.", "The transition across r²SCAN's least direct gap, at a point near k = (0.55, 0.3, 0.11), is weak: its Kane energy 2|p|²/m is 0.02 eV, as a mean over polarisations (0.02 across c and 0.01 along c). No transition at that point up to 3.0 eV higher has a mean Kane energy of 1 eV.", "The polarisations' onsets lie close together: their spread, from where one reaches 1 per μm to where all do, is 0.02 eV.", "Up to 11 eV, the mean ε₂, smoothed, has peaks of 3.5 at 5.5 eV and 5.5 at 10.4 eV."]}, "run_times": {"this_property": ["HSE06 single point with band energies (19 atoms, 3×3×3 k-mesh, bands at 5 k-points, spin-polarised): 5.1 min on 16 vCPUs (AMD EPYC).", "r²SCAN single point with independent-particle optics, 2 runs (19 atoms, 160 k-points, spin-polarised): 52 s (1 k-point for the optics, 108 empty bands) and 13 min (135 empty bands) on 16 vCPUs.", "Together these used 5.2 vCPU-hours."]}}